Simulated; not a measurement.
{"formula": "YSc2Zn2", "space_group": "P4/mbm", "property": "plasma frequency and Fermi velocity", "method": {"name": "r²SCAN", "program": "The DFT code and BoltzTraP2 26.3.1", "known_error": "In our tests on 28 metals, its plasma frequencies missed the measured ones by 13% in the median and were mostly too high, most of all in the magnets Fe and FeSn, at 1.7 and 2.6 times the measured."}, "notes": ["BoltzTraP2 interpolated the bands from 252 irreducible k-points. The sums over the Fermi surface are at 300 K, without spin–orbit coupling. The plasma frequency is Drude's, unscreened. All electrons are taken to have one mean free path λ, which isn't calculated. Correlations that make electrons heavier are left out."], "values": {"plasma_frequency_eV": 2.54, "rms_fermi_velocity_1e5_m_per_s": 3.01, "resistivity_times_mean_free_path_1e-16_ohm_m2": 26.0, "lowest_plasma_frequency_eV": 1.8, "highest_plasma_frequency_eV": 3.58, "resistivity_times_mean_free_path_along_best_axis_1e-16_ohm_m2": 14.5, "resistivity_times_mean_free_path_along_worst_axis_1e-16_ohm_m2": 42.8}, "structure": {"cell": {"a": 7.858, "c": 3.52}, "sites": [["Y", "2a", 0, 0, 0], ["Sc", "4h", 0.1703, 0.6703, 0.5], ["Zn", "4g", 0.3747, 0.8747, 0]], "relaxed_in": "r²SCAN", "starting_structure": "a calculated one from the Alexandria database"}, "ground_state": {"method": "r²SCAN", "program": "dft", "energy_above_hull_meV_per_atom": 91, "magnetic_order": "none"}, "notes_on_the_results": {"notes": ["The plasma frequency is 1.80 eV in the ab plane and 3.58 along c, with a root mean square of 2.54. On their own k-mesh, these sums have 0.59 states per eV and atom at the Fermi level.", "The resistivity times λ is 42.8 × 10⁻¹⁶ Ω m² in the ab plane and 14.5 along c, with a harmonic mean of 26.0."]}, "run_times": {"this_property": ["r²SCAN single point with band energies (10 atoms, 275 k-points, bands at 48 k-points): 28 s on 4 vCPUs (Intel Xeon).", "r²SCAN single point with band energies, 4 runs (10 atoms, 275 k-points): from 11 s (bands at 110 k-points) to 24 s (bands at 320 k-points) on 16 vCPUs (Intel Xeon), summing to 71 s.", "BoltzTraP2, band interpolation and Boltzmann transport, 3 runs (10 atoms, 14 bands): from 3 s (48 irreducible k-points) to 5 s (252 irreducible k-points) on 4 vCPUs (AMD EPYC), summing to 11 s.", "Together these used 22 vCPU-minutes."]}}